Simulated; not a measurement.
{"formula": "CuInW2O8", "space_group": "C2/c", "property": "point defect", "of": {"defect": "In on Cu's site"}, "method": {"name": "HSE06 supercell at one k-point, with the atoms held where r²SCAN left them after a search in PBEsol, and corrected for its size", "program": "VASP 6.6.1, with our DFT code for the band gap and the permittivities, and pydefect 0.10.1 for the correction"}, "notes": ["Charges from +2 to 0 were calculated, in a supercell of 96 atoms whose images lie 9.9 Å apart. There, at one mean-value k-point, away from Γ, VASP relaxed ten defect structures with PBEsol, and then, with r²SCAN, the best at each charge that the defect held. A relaxation stops, often at its first step in the second functional, once it is predicted to gain under 4 meV more in the first or 8 meV in the second, and that gain is counted. One that runs out of steps may have up to 50 meV left. The size correction (after Kumagai and Oba) uses a static permittivity of 14 to 22 by axis.", "VASP then ran HSE06 on four of the defect's structures and on the perfect cell, with the atoms held. Those are the states that were stable in r²SCAN or might become so, and the hybrid hasn't tested any other charge. The valence-band top is the perfect cell's highest level, moved by r²SCAN's step from its k-point to the true top, and the gap of 1.7 eV is HSE06's by our DFT code. These values leave out spin–orbit coupling, which hardly changes the ground state's gap.", "Only the nearest neighbours are listed, so longer bonds may be left out.", "The remaining notes are on the crystal's structure and ground state.", "r²SCAN puts Cu's and Ag's filled d levels too high, so such a compound's gap is typically 0.8 to 1.5 eV too narrow, and can close."], "caution": "Some of these results are doubtful; see the notes after them.", "values": {"host_band_gap_eV": 1.68, "stable_charges": [2, 1, 0], "further_charges_may_be_stable": true, "transition_levels": [{"charges": "+2/+1", "above_valence_band_eV": 1.15, "below_conduction_band_eV": 0.53}, {"charges": "+1/0", "above_valence_band_eV": null, "below_conduction_band_eV": null}]}, "structure": {"cell": {"a": 9.583, "b": 11.667, "c": 4.97, "beta": 91.46}, "sites": [["Cu", "4e", 0, 0.1554, 0.25], ["In", "4e", 0, 0.6619, 0.25], ["W", "8f", 0.2412, 0.0883, 0.7474], ["O", "8f", 0.1187, 0.1877, 0.5963], ["O", "8f", 0.1292, 0.3178, 0.1024], ["O", "8f", 0.1454, 0.4474, 0.5618], ["O", "8f", 0.1419, 0.0502, 0.0563]], "relaxed_in": "r²SCAN", "starting_structure": "a measured one from the Crystallography Open Database"}, "ground_state": {"method": "r²SCAN", "program": "our DFT code", "energy_above_hull_meV_per_atom": 0, "magnetic_order": "none"}, "notes_on_the_results": {"notes": ["A carrier is widely spread in the hybrid. In so small a cell its exchange with itself and the size correction then make its level too deep, so that isn't settled.", "As the Fermi level rises through the gap, the defect's charge goes from +2 to +1, then 0. (+2/+1) lies 1.15 eV above the valence-band top and 0.53 eV below the conduction-band bottom. (+1/0) isn't settled, and came out 1.67 eV above the valence-band top and 0.01 eV below the conduction-band bottom. No negative state was found to be stable in the gap.", "Counting from the valence-band top, the study from r²SCAN's energies, in the same gap, has (+2/+1) at 1.29 eV; (+1/0) not settled. That study's energy at a charge of +1 isn't plain r²SCAN's, whose self-interaction tends to spread a carrier. The trapped electron's energy is taken from its orbital, as calculated in the same structure without that carrier. Not all of that study's levels are settled.", "At a charge of +2, it has 6 O at 2.12 to 2.25 Å, where Cu had 6 O at 2.07 to 2.39 Å. At a charge of +1, with one unpaired electron and 64% of the atoms' spin on one W, it has 6 O at 2.10 to 2.27 Å, where Cu had 6 O at 2.07 to 2.39 Å. At a charge of 0, it has 6 O at 2.13 to 2.26 Å, where Cu had 6 O at 2.07 to 2.39 Å.", "At a charge of +1, HSE06 leaves a force of 1.2 eV/Å, net of any in the perfect cell, on an atom, so that state might gain up to some tenths of an eV by relaxing. At a charge of 0 a carrier has a wide orbital, which in so small a cell gains up to 0.12 eV too much by exchange with itself, so it may be bound that much less. With self-interaction taken out, the study in r²SCAN traps an electron 0.39 eV from the conduction-band bottom, at a charge of +1. Methods can differ by half an eV or more on such a carrier, even on one structure.", "No run was made at a negative charge, since the search stops where PBEsol shows no level of the defect's own for more electrons, so such a state isn't ruled out."], "on_the_method": {"known_error": "This sort of defect wasn't checked systematically, but donors' levels deeper than 0.1 eV were 0.3 eV from measured ones on average, and anion vacancies' 0.5 eV."}}, "run_times": {"this_property": ["Our DFT code, r²SCAN single point (24 atoms, 36 k-points): 14 s on 4 vCPUs (AMD EPYC).", "Our DFT code, HSE06 single point with band energies (24 atoms, 54 k-points, bands at 4 k-points): 4.3 min on 16 vCPUs (AMD EPYC).", "Our DFT code, r²SCAN single point with band energies (24 atoms, 90 k-points, bands at 4 k-points): 10 s on 16 vCPUs (AMD EPYC).", "Our DFT code, r²SCAN DFPT Γ-point phonons, permittivity and Born charges with their ground state (24 atoms, 80 k-points, further k-points of its own for the field's response): 4.9 min on 16 vCPUs (AMD EPYC).", "pydefect, finite-size charge corrections, 22 runs: 2 to 3 s each on 4 vCPUs, summing to 50 s.", "Its runs, timed or not, include those on the perfect crystal, and the semilocal search for the defect's structures."]}}